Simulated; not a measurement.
{"formula": "CaMgSiO4", "space_group": "Pnma", "property": "the elastic constants, and the bulk, shear and Young's moduli", "method": {"name": "small strains, starting from the crystal as relaxed in r²SCAN+D4", "program": "our DFT code", "run_in": "r²SCAN+D4", "as_run": ["Our DFT code strained the relaxed crystal, in r²SCAN+D4."], "in_general": "The cell is strained slightly along each independent direction, its atoms are relaxed, and the elastic constants are read from the stresses, in the ground state's own method and magnetic order. The moduli are Hill's means for a dense polycrystal at 0 K. They say how a perfect crystal gives at first, and nothing of when it yields or breaks. Our DFT code, VASP or ABINIT gives the forces and stresses, and our own scripts fit the constants to them. Outside our DFT code they also relax the atoms, and they correct VASP's stress for its cutoff."}, "notes": ["Our DFT code strained the relaxed crystal, in r²SCAN+D4."], "structure": {"cell": {"a": 11.049, "b": 6.35, "c": 4.804}, "sites": [["Ca", "4c", 0.2238, 0.25, 0.477], ["Mg", "4a", 0, 0, 0], ["Si", "4c", 0.4193, 0.25, 0.9109], ["O", "4c", 0.0522, 0.25, 0.7479], ["O", "4c", 0.4232, 0.25, 0.2473], ["O", "8d", 0.1471, 0.5445, 0.272]], "relaxed_in": "r²SCAN+D4", "starting_structure": "a measured one from the Crystallography Open Database"}, "values": {"bulk_modulus_in_GPa": 113, "shear_modulus_in_GPa": 60, "Young's_modulus_in_GPa": 153}, "notes_on_the_results": {"notes": ["Elastic constants in GPa (atoms relaxed under strains of about 1%, x along a and y in the plane of a and b): C₁₁ = 158, C₁₂ = 82.6, C₁₃ = 62.7, C₂₂ = 192, C₂₃ = 75.7, C₃₃ = 236, C₄₄ = 65.4, C₅₅ = 65.0, C₆₆ = 52.6.", "A polycrystal, by Hill's mean: bulk modulus 113 GPa, shear modulus 59.9 GPa, Young's modulus 153 GPa, Poisson's ratio 0.27.", "A scan of these strained cells with the program dftd4 found no sharp step in D4."]}, "run_times": {"this_calculation": ["Our DFT code, r²SCAN+D4 relaxation in a fixed cell for the elastic constants, 7 runs (28 atoms, 60 k-points): from 7 s (2 steps) to 28 s (5 steps) on 16 vCPUs, summing to 1.9 min.", "dftd4, D4 dispersion coefficients under strain (28 atoms): 1 s on 4 vCPUs (Intel Xeon).", "Together these used 30 vCPU-minutes."]}}